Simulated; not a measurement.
{"formula": "Na3PbF7", "space_group": "Cm", "property": "effective masses", "method": {"name": "r²SCAN without spin–orbit coupling or phonons, as the bare bands' conductivity masses, averaged over each edge's carriers at 300 K", "program": "The DFT code and BoltzTraP2 26.3.1", "known_error": "We have no test on bands as narrow as its holes', whose masses depend strongly on the functional, and whose real carriers often hop as small polarons, while in our tests the electrons' masses of 12 semiconductors were 8% off HSE06's."}, "notes": ["A carrier's mass is the harmonic mean over directions.", "The distance to the next band is the least at one k-point, among the states within 0.1 eV of the edge.", "Spin–orbit coupling on its heavy atoms can change the masses markedly.", "Coordinates of k are in the reciprocal axes of the conventional cell.", "The remaining notes are on the crystal's structure and ground state.", "The gap of a halide in r²SCAN is typically 25 to 35% too narrow, by our tests."], "caution": "Some of these results are doubtful; see the notes after them.", "values": {"electron_mass_mₑ": 0.93, "electron_masses_by_direction_mₑ": {"along b": 0.88, "normal to the ab plane": 0.93, "along a": 0.98}, "electron_density_of_states_mass_mₑ": 0.89, "effective_density_of_conduction_states_at_300_K_per_cm3": 2.1e+19, "conduction_bottom_at": "Γ", "distance_to_the_next_conduction_band_eV": 4.89, "hole_mass_mₑ": 4.6, "hole_masses_by_direction_mₑ": {"at 4° from the normal to the ab plane": 2.3, "along b": 6.8, "at 4° from a": 16}, "hole_density_of_states_mass_mₑ": 6.0, "effective_density_of_valence_states_at_300_K_per_cm3": 3.7e+20, "valence_top_at": "zone-boundary point k = (0, 0, 0.5)", "distance_to_the_next_valence_band_eV": 0.05}, "structure": {"cell": {"a": 7.723, "b": 7.667, "c": 6.331, "beta": 124.54}, "sites": [["Na", "2a", 0, 0, 0], ["Na", "4b", 0.016, 0.2702, 0.5504], ["Pb", "2a", 0.4622, 0, 0.0109], ["F", "2a", 0.1238, 0, 0.7481], ["F", "2a", 0.3557, 0, 0.2597], ["F", "2a", 0.6621, 0, 0.8785], ["F", "4b", 0.1596, 0.3119, 0.2881], ["F", "4b", 0.3783, 0.2347, 0.7957]], "relaxed_in": "r²SCAN", "starting_structure": "a calculated one from the Alexandria database"}, "ground_state": {"method": "r²SCAN", "program": "dft", "energy_above_hull_meV_per_atom": 3, "magnetic_order": "none"}, "notes_on_the_results": {"notes": ["HSE06 puts the valence top at zone-boundary point k = (0, 1, 0), so the holes' masses may differ from these."]}, "run_times": {"this_property": ["r²SCAN single point with band energies (11 atoms, 60 k-points, bands at 109 k-points): 18 s on 4 vCPUs (AMD EPYC).", "r²SCAN single point with band energies, 4 runs (11 atoms, 60 k-points): from 11 s (bands at 320 k-points) to 17 s (bands at 298 k-points) on 16 vCPUs (AMD EPYC), summing to 56 s.", "BoltzTraP2, band interpolation and Boltzmann transport (11 atoms, 6 bands, 627 irreducible k-points): 10 s on 4 vCPUs (Intel Xeon).", "Together these used 17 vCPU-minutes."]}}